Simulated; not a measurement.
{"material": "amorphous Sb₄₃Ge₁₄Se₂₆Te₁₇", "family": "selector and phase-change alloys", "design": {"base": "Sb", "second": "Se", "second_percent": 26, "third": "Te", "third_percent": 17, "fourth": "Ge", "fourth_percent": 14}, "nominal_atomic_percent": {"Ge": 14.0, "Sb": 43.0, "Se": 26.0, "Te": 17.0}, "method": "One cell of this glass, which learned potentials quenched from the melt and DFT then relaxed. One cell's values scatter about the glass's. The melts were cooled under a load, which was chosen to bring six trial glasses near their measured densities. So fast a quench leaves more disorder than a real glass has, and the composition may really crystallise or unmix. VASP then calculated the cells in r²SCAN+rVV10 at one k-point, without spin. A cell counts as relaxed if no force is over 0.15 eV/Å. A learned potential proposes how the ions follow a strain or a field, and directions in which it slides are pinned. That can leave one cell's modulus a fifth too high. The moduli are Voigt's averages, an upper bound. Neighbours are counted within 0.4 Å of the sum of their covalent radii but not across four-membered rings, and their means are over the atoms. The mean bond length averages each kind of bond's median. The formation energy is from the elements' crystals and molecules, whose runs had their own cutoff and k-meshes, with no correction. The electrons' responses are plain r²SCAN's. The spectrum is of independent electrons on a finer mesh, with the empty bands raised by HSE06's shift. Tauc's line is fitted where α is 100,000 to 400,000 per cm. The index is at 1550 nm, from that spectrum alone. The index leaves out the defects' absorption, below the Tauc gap or under 0.25 eV in r²SCAN. A nearly gapless cell's index can be a fifth from the others'.", "check_against_measurements": {"summary": "Against measurements on chalcogenide films and glasses, this method's mean error, and its root-mean-square error in a change, were: density 3% low and 4% (32 cases, and 1 with no value); Young's modulus 14% low and 20% (32 cases); index 7% high and 11% (18 cases); dielectric constant κ 4% high and 24% (8 cases, and 2 with no value); Tauc gap 22% low and 29% (27 cases). Over amorphous materials of all sorts, they were 1% high and 2% for 50 bond lengths, and 1% high and 13% for 53 coordination numbers. Between like materials the Tauc gap did no better than predicting no change. There were too few cases to judge dielectric constant κ. No formation energy or thermal conductivity was compared.", "properties": {"density": {"bar": "met", "least_change_taken_as_resolved": "10%"}, "Young's modulus": {"bar": "missed, with an error in a change of 20%, against a bar of 13% and 44% for predicting no change", "least_change_taken_as_resolved": "22%"}, "refractive index": {"bar": "missed, with an error in a change of 11%, against a bar of 3.5% and 22% for predicting no change", "least_change_taken_as_resolved": "13%"}, "mean bond length": {"bar": "missed, with an error in a change of 2.7% among films, against a bar of 2% and 22% for predicting no change", "least_change_taken_as_resolved": "4%"}, "mean coordination number": {"bar": "missed, with an error in a change of 13% (15% among films), against a bar of 10% and 69% for predicting no change", "least_change_taken_as_resolved": "17%"}}, "failed": {"Tauc gap, between like materials": "an error in a change of 29%, against a bar of 9% and 24% for predicting no change"}}, "atoms_in_the_cell": {"Ge": 14, "Sb": 44, "Se": 26, "Te": 17}, "density_g_per_cm3": 5.439, "youngs_modulus_gpa": 26.207, "mean_coordination": 2.733, "mean_bond_length_angstrom": 2.709, "formation_energy_ev_per_atom": -0.023, "static_dielectric_constant": 26.375, "refractive_index": 4.541, "tauc_gap_ev": 0.557, "bulk_modulus_gpa": 20.006, "shear_modulus_gpa": 10.224, "electronic_dielectric_constant": 18.477, "hse06_gap_between_levels_at_gamma_ev": 0.611, "failures": [], "structure_from_the_learned_potential": {"cubic_cell_side_angstrom": 14.625, "positions_angstrom": {"Ge": [[1.57, 5.247, 1.876], [10.123, 2.435, 5.871], [12.909, 2.47, 7.797], [6.269, 9.401, 5.83], [4.207, 14.279, 10.335], [1.819, 9.399, 1.614], [5.082, 6.154, 12.636], [7.525, 14.083, 4.131], [10.186, 4.485, 2.455], [12.803, 0.891, 13.235], [6.954, 4.104, 3.672], [6.375, 12.46, 0.334], [11.904, 9.846, 7.831], [4.625, 10.358, 2.604]], "Sb": [[13.491, 13.151, 6.838], [13.27, 10.178, 3.161], [13.48, 3.469, 3.093], [3.91, 1.282, 4.366], [3.898, 10.298, 6.686], [8.34, 10.977, 11.406], [5.009, 3.77, 9.68], [10.284, 13.501, 1.829], [14.546, 10.212, 7.42], [11.474, 11.396, 0.126], [4.521, 0.161, 12.928], [1.059, 1.348, 4.766], [1.849, 14.088, 13.727], [1.415, 4.756, 12.503], [2.885, 7.518, 6.495], [14.55, 11.148, 0.702], [10.183, 5.427, 8.993], [5.022, 10.372, 9.377], [14.554, 14.132, 9.408], [14.129, 6.607, 8.756], [2.453, 5.147, 9.772], [4.161, 3.569, 6.129], [10.84, 9.916, 12.277], [6.569, 0.442, 7.56], [12.572, 7.202, 14.617], [1.472, 4.409, 7.13], [6.981, 1.905, 1.844], [6.435, 9.512, 12.957], [4.071, 2.035, 1.588], [11.251, 2.736, 11.953], [0.028, 7.712, 6.074], [2.303, 12.448, 9.705], [12.379, 12.887, 3.77], [9.2, 6.226, 6.361], [0.2, 14.018, 2.697], [0.655, 9.044, 9.966], [4.16, 4.886, 1.372], [8.609, 1.485, 12.12], [8.221, 11.008, 6.694], [13.242, 11.964, 10.772], [7.714, 9.374, 9.092], [7.857, 3.581, 14.038], [3.201, 7.921, 9.287], [8.392, 5.473, 11.295]], "Se": [[0.525, 2.377, 8.56], [0.09, 3.761, 0.752], [4.952, 12.709, 2.24], [7.733, 14.331, 0.094], [3.997, 9.065, 0.704], [11.261, 9.257, 1.809], [10.383, 4.152, 0.108], [12.876, 0.686, 0.957], [6.415, 9.09, 3.486], [11.836, 13.395, 12.497], [10.283, 7.655, 13.367], [2.577, 10.202, 3.793], [8.675, 12.061, 3.334], [6.432, 13.56, 9.714], [8.133, 3.126, 10.049], [1.529, 11.996, 12.175], [12.652, 0.916, 5.984], [6.113, 6.564, 10.477], [8.374, 5.925, 2.954], [10.137, 2.29, 3.377], [4.96, 12.195, 13.068], [3.637, 1.553, 9.014], [1.0, 4.582, 4.107], [0.54, 7.406, 2.058], [7.576, 10.441, 0.488], [12.093, 5.71, 3.122]], "Te": [[9.137, 14.503, 6.397], [4.849, 3.511, 12.577], [11.643, 7.855, 9.578], [1.399, 13.263, 5.491], [4.756, 5.618, 4.095], [5.702, 12.971, 5.895], [7.704, 3.692, 6.245], [13.474, 5.708, 12.07], [10.456, 9.225, 5.788], [0.532, 1.342, 12.137], [11.441, 1.213, 9.549], [6.496, 7.001, 6.861], [2.734, 7.297, 12.909], [10.969, 12.021, 8.93], [12.375, 4.627, 6.489], [6.923, 6.954, 14.247], [14.169, 9.147, 13.353]]}}, "structure_relaxed_by_dft": {"cubic_cell_side_angstrom": 14.79, "positions_angstrom": {"Ge": [[1.642, 5.143, 2.146], [10.283, 2.454, 6.004], [13.139, 2.529, 7.721], [6.331, 9.519, 5.98], [4.352, 14.433, 10.442], [1.908, 9.249, 1.649], [5.271, 6.12, 12.852], [7.487, 14.131, 4.142], [10.317, 4.643, 2.529], [12.975, 1.033, 13.261], [7.235, 3.912, 3.864], [6.271, 12.467, 0.468], [12.001, 10.053, 8.058], [4.649, 10.286, 2.74]], "Sb": [[13.667, 13.355, 6.891], [13.411, 10.378, 3.162], [13.561, 3.778, 3.586], [3.681, 1.058, 3.916], [3.928, 10.385, 6.775], [8.35, 11.062, 11.569], [5.036, 3.823, 9.885], [10.227, 13.55, 1.878], [14.721, 10.435, 7.697], [11.677, 11.596, 0.193], [4.51, 14.777, 13.092], [0.782, 1.196, 4.2], [1.837, 13.96, 13.693], [1.54, 4.75, 12.907], [2.778, 7.641, 6.522], [0.205, 11.122, 0.807], [10.319, 5.605, 9.024], [5.033, 10.472, 9.451], [14.72, 14.41, 9.41], [14.347, 6.689, 8.713], [2.496, 5.202, 10.068], [4.194, 3.095, 5.924], [10.954, 10.173, 12.438], [6.599, 0.514, 7.616], [12.743, 7.317, 14.598], [1.908, 4.487, 7.319], [7.197, 1.684, 1.807], [6.533, 9.519, 13.161], [4.307, 2.158, 1.357], [11.504, 2.893, 11.926], [14.733, 8.022, 6.131], [2.369, 12.783, 9.515], [12.471, 13.102, 3.652], [9.25, 6.375, 6.394], [14.46, 14.4, 2.007], [0.711, 9.009, 10.108], [4.254, 4.998, 1.579], [8.939, 1.551, 12.288], [8.262, 11.126, 6.998], [13.385, 12.251, 10.821], [7.759, 9.386, 9.288], [8.042, 3.526, 14.29], [3.303, 8.002, 9.362], [8.558, 5.455, 11.409]], "Se": [[0.586, 2.465, 8.491], [0.195, 3.551, 1.186], [4.885, 12.665, 2.408], [7.492, 14.423, 14.777], [4.12, 9.003, 0.801], [11.43, 9.464, 1.784], [10.498, 4.249, 0.19], [12.626, 1.121, 0.846], [6.467, 9.072, 3.652], [12.051, 13.672, 12.626], [10.424, 7.844, 13.422], [2.538, 10.091, 3.848], [8.692, 12.097, 3.403], [6.658, 13.95, 9.873], [8.135, 3.076, 10.306], [1.647, 12.024, 11.906], [12.746, 0.917, 5.961], [6.283, 6.611, 10.702], [8.397, 5.914, 3.073], [10.255, 2.448, 3.46], [4.814, 12.191, 13.388], [3.608, 1.628, 9.352], [0.867, 5.086, 4.426], [0.646, 7.234, 1.488], [7.605, 10.534, 0.526], [12.188, 5.98, 3.081]], "Te": [[9.133, 14.735, 6.384], [4.948, 3.485, 12.76], [11.835, 7.936, 9.726], [1.364, 13.568, 5.511], [4.956, 5.348, 4.325], [5.575, 13.279, 5.963], [7.912, 3.829, 6.535], [13.792, 5.775, 12.268], [10.53, 9.582, 5.946], [0.633, 1.354, 12.401], [11.559, 1.401, 9.517], [6.561, 7.123, 6.995], [2.939, 7.3, 13.03], [11.041, 12.262, 9.116], [12.493, 4.736, 6.507], [7.136, 7.013, 14.433], [14.271, 9.441, 13.474]]}}, "run_times": ["melt and quench on a learned NEP in LAMMPS, and an anneal on PET-MAD-S 1.6, 6 runs (99 to 101 atoms): 744 to 1,174 s each on 4 vCPUs (AMD EPYC, Intel Xeon).", "r²SCAN+rVV10 relaxation in VASP, 6 runs (99 to 101 atoms): 476 to 1,038 s each on 16 vCPUs (AMD EPYC, Intel Xeon).", "r²SCAN response to a field in VASP, with no result, 2 runs: 111 to 9,824 s each on 16 vCPUs (AMD EPYC).", "r²SCAN+rVV10 elastic constants in VASP, 6 runs (99 to 101 atoms): 654 to 1,407 s each on 16 vCPUs (AMD EPYC, Intel Xeon).", "HSE06 levels in VASP, 4 runs (99 to 101 atoms): 192 to 245 s each on 16 vCPUs (AMD EPYC, Intel Xeon).", "r²SCAN optical spectrum in VASP, 4 runs (99 to 101 atoms): 378 to 832 s each on 16 vCPUs (AMD EPYC, Intel Xeon).", "r²SCAN response to a field in VASP, 2 runs (101 atoms): 2,712 to 3,123 s each on 16 vCPUs (AMD EPYC, Intel Xeon).", "r²SCAN+rVV10 force constants in VASP, 2 runs (101 atoms): 638 to 732 s each on 16 vCPUs (AMD EPYC, Intel Xeon)."]}